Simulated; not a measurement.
{"formula": "MgNiPdGa", "space_group": "F-43m", "property": "orbital make-up of the electronic states", "method": {"name": "r²SCAN, with Löwdin's projections of the states", "program": "our DFT code", "known_error": "In our tests on 61 crystals, our DFT code and VASP agreed within 0.05 eV on a centre and 1 point on a share nine times in ten, but another choice of orbitals often changes a share by 10 to 60% of itself, and typically moves a centre by 0.1 eV, or by 0.3 for an early metal's d and 0.7 for a metal's p."}, "notes": ["Our DFT code projects the states on free atoms' orbitals, made orthogonal by Löwdin's method, and our own script averages over energy, so counts and shares are approximate.", "A shell's centre is the mean energy of the middle 80% of its filled states, over all its element's atoms, and its marks are the means around their 10% and 90% points. Its count includes its share of the bonds, so a formally empty shell has one too.", "Energies are from the Fermi level, and states are counted down to −12 eV, or −17 for Ga 4s and Ga 4p. A shell may have gaps between its marks, so its centre is a mean and needn't be a level. Weight in a distant band can pull a mark far out, and the centre too.", "Densities of states are of both spins, and are converged to about 5%, except beside narrow peaks and in dips. Those at the Fermi level are averaged over about 0.1 eV, so beside a steep edge they take in its tail.", "The rest of the states lies in shells that aren't named, such as most elements' outer s, or in no orbital, as between the atoms. Most metals' empty p shells aren't projected on, so their neighbours' counts and shares take in part of that weight."], "structure": {"cell": {"a": 6.042}, "sites": [["Mg", "4a", 0, 0, 0], ["Ni", "4c", 0.25, 0.25, 0.25], ["Pd", "4d", 0.75, 0.75, 0.75], ["Ga", "4b", 0.5, 0.5, 0.5]], "relaxed_in": "r²SCAN", "starting_structure": "a calculated one from the Open Quantum Materials Database"}, "values": {"filled_shells": {"Ni 3d": {"electrons_per_atom": 9.0, "centre_eV": -1.69, "lower_mark_eV": -2.9, "upper_mark_eV": -0.9}, "Pd 4d": {"electrons_per_atom": 9.4, "centre_eV": -3.79, "lower_mark_eV": -5.2, "upper_mark_eV": -2.0}, "Ga 4s": {"electrons_per_atom": 1.3, "centre_eV": -7.3, "lower_mark_eV": -9.1, "upper_mark_eV": -2.5}, "Ga 4p": {"electrons_per_atom": 2.8, "centre_eV": -3.6, "lower_mark_eV": -6.1, "upper_mark_eV": -0.7}}, "states_at_the_fermi_level_per_eV_per_atom": 0.48, "mean_states_per_eV_per_atom_in_ranges_from_the_fermi_level": {"−1.5 to 0 eV": 0.67, "−0.3 to 0 eV": 0.57, "0 to 0.3 eV": 0.42, "0 to 1.5 eV": 0.32}, "shares_at_the_fermi_level_percent": {"Ni 3d": 39, "Ga 4p": 27, "Pd 4d": 14, "Ga 4s": 4, "the rest": 16}, "states_at_the_fermi_level_per_eV_per_atom_of_its_element": {"Ni 3d": 0.75, "Pd 4d": 0.28, "Ga 4s": 0.071, "Ga 4p": 0.52}}, "ground_state": {"method": "r²SCAN", "program": "our DFT code", "energy_above_hull_meV_per_atom": 85, "magnetic_order": "none"}, "notes_on_the_results": {"notes": ["Within 1.5 eV of the Fermi level the density of states, per eV and atom and averaged over about 0.1 eV, is highest (3.59) at the lower end of that range. Within 1.5 eV of the Fermi level it is lowest (0.21) at −0.75 eV."]}, "run_times": {"this_property": ["Our DFT code, r²SCAN single point with density of states (4 atoms, 10×10×10 k-mesh, 19×19×19 k-mesh for the density of states): 15 s on 4 vCPUs (AMD EPYC)."]}}